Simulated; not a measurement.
{"formula": "Pd2AuO4", "space_group": "I4_1/a", "property": "optical response and colour of a metal", "method": {"name": "r²SCAN", "program": "dft", "known_error": "In our tests on 21 metals, its reflectance near 633 nm missed the measured one by 4 percentage points in the median, but by 19 to 28 in copper, TiN and AuAl₂, and in an earlier test by 38 in VN."}, "notes": ["The spectrum is that of independent particles, without local fields or spin–orbit coupling. The free electrons' damping isn't calculated, but taken as 0.1 eV. The transitions between bands are smeared by 0.1 eV, and their lifetimes, which would smooth peaks and dips, are left out.", "A reflectance is a flat surface's at normal incidence, and the colour is that of its mirror reflection in daylight. They and ε are means over polarisations. The film is free-standing and has that mean ε, and the sunlight is AM1.5G. The sphere is far smaller than the wavelength, and a value for a range is a mean over photon energy.", "The lowest plasmon is taken as the first energy at which ε₁ rises through zero with an ε₂ under 2, or under 5 if that zero is sharp."], "structure": {"origin_choice": 2, "cell": {"a": 5.517, "c": 11.119}, "sites": [["Pd", "8c", 0, 0, 0], ["Au", "4b", 0, 0.25, 0.625], ["O", "16f", 0.2062, 0.0408, 0.8555]], "relaxed_in": "r²SCAN", "starting_structure": "a guess, made by putting other elements into another crystal's structure, and relaxing or resizing it with learned potentials"}, "values": {"unscreened_plasma_energy_of_free_electrons_eV": 2.91, "least_unscreened_plasma_energy_over_polarisations_eV": 0.44, "polarisation_of_plasmon_and_onset": "across c", "lowest_plasmon_eV": null, "interband_onset_eV": null, "reflectance_percent": {"450 nm": 36, "550 nm": 36, "633 nm": 35, "650 nm": 35}, "permittivity_at_633_nm": {"ε1": 8.5, "ε2": 9.1}, "interband_ε2": {"0.5 eV": 15, "0.75 eV": 12, "1 eV": 7.5, "1.25 eV": 3.5, "1.5 eV": 6.1, "2 eV": 9.3, "3 eV": 11, "5 eV": 4.7}, "colour_CIELAB": {"L*": 67, "a*": -1, "b*": 0, "C*": 1}, "sunlight_absorbed_by_an_opaque_piece_percent": 61, "daylight_through_a_10_nm_film_percent": 39, "width_of_hyperbolic_range_eV": 0.39, "absorption_of_a_small_sphere_in_water_um2_per_um3": {"400 to 700 nm": 13, "700 to 1350 nm": 8.2}, "mean_interband_ε2_from_800_to_2500_nm": 8.2}, "ground_state": {"method": "r²SCAN", "program": "dft", "energy_above_hull_meV_per_atom": 0, "magnetic_order": "none"}, "notes_on_the_results": {"notes": ["The free electrons' plasma energy is 2.91 eV (3.6 across c and 0.4 along c). The plasmon is given for light polarised across c, where the crystal conducts best. That polarisation's ε₁ first rises through zero at 1.23 eV, but with an ε₂ of 4.7 that is too damped to count as a plasmon. With such a loss a zero counts only if its width is under a fifth of its energy, and this one's width is 0.31 eV. That polarisation has no plasmon up to 24 eV.", "Up to 8 eV, the mean ε₂ of the transitions between bands has a local peak of 11 at 3.4 eV. For light polarised across c, the ε₂ of the transitions between bands is already over 1 at 0.3 eV, the lowest energy that is looked at, so no onset is given.", "At 633 nm, depending on the polarisation, it reflects 33% across c and 38% along c, a contrast of 5 points.", "Between 0.5 and 5 eV, a small sphere of it in water absorbs with its most prominent peak at 1.16 eV, where its cross-section for each volume is 15 μm² per μm³ and ε is −2.0 + 5.7i for the polarisation that absorbs most. By 5 eV that cross-section has risen further, to 84. The sphere's plasmon needs ε₁ near −3.5 and a small ε₂.", "From 0.3 eV, the lowest energy that is looked at, to 0.69 eV the crystal is hyperbolic: ε₁ is negative for one polarisation and positive for another, and in both larger in size than ε₂. The loss matters least at 0.32 eV, where ε is −97 + 57i across c and 19 + 11i along c. Its upper end is set by the negative ε₁, and just beyond it ε is −17 + 17i across c."]}, "run_times": {"this_property": ["r²SCAN single point with independent-particle optics (14 atoms, 432 k-points, 155 bands, k·p interpolation between the k-points): 2.7 min on 4 vCPUs (AMD EPYC)."]}}